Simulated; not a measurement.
{"formula": "Sn6SiO8", "space_group": "P6_3mc", "property": "effective masses", "method": {"name": "r²SCAN without spin–orbit coupling or phonons, as the bare bands' conductivity masses, averaged over each edge's carriers at 300 K", "program": "The DFT code and BoltzTraP2 26.3.1"}, "notes": ["A carrier's mass is the harmonic mean over directions.", "The distance to the next band is the least at one k-point, among the states within 0.1 eV of the edge.", "Spin–orbit coupling on its heavy atoms can change the masses markedly.", "The remaining notes are on the crystal's structure and ground state.", "The gap in r²SCAN is typically 20 to 30% too narrow, by our tests."], "caution": "Some of these results are doubtful; see the notes after them.", "structure": {"cell": {"a": 7.321, "c": 11.847}, "sites": [["Sn", "6c", 0.1723, 0.8277, 0], ["Sn", "6c", 0.4941, 0.5059, 0.2424], ["Si", "2b", "1/3", "2/3", 0.499], ["O", "2b", "1/3", "2/3", 0.3601], ["O", "2b", "1/3", "2/3", 0.9782], ["O", "6c", 0.1933, 0.8067, 0.1744], ["O", "6c", 0.4559, 0.5441, 0.546]], "relaxed_in": "r²SCAN", "starting_structure": "a measured one from the Crystallography Open Database"}, "values": {"electron_mass_mₑ": 0.48, "electron_masses_by_direction_mₑ": {"in the ab plane": 0.46, "along c": 0.55}, "electron_density_of_states_mass_mₑ": 1.0, "effective_density_of_conduction_states_at_300_K_per_cm3": 2.5e+19, "conduction_bottom_at": "M", "distance_to_the_next_conduction_band_eV": 0.55, "hole_mass_mₑ": 3.9, "hole_masses_by_direction_mₑ": {"in the ab plane": 4.0, "along c": 3.7}, "hole_density_of_states_mass_mₑ": 12, "effective_density_of_valence_states_at_300_K_per_cm3": 1e+21, "valence_top_at": "M", "distance_to_the_next_valence_band_eV": 0.0}, "ground_state": {"method": "r²SCAN", "program": "dft", "energy_above_hull_meV_per_atom": 45, "magnetic_order": "none"}, "notes_on_the_results": {"notes": ["With spin–orbit coupling the valence top is at Γ, so the holes' masses may differ from these."], "on_the_method": {"known_error": "We have no test on bands as narrow as its holes', whose masses depend strongly on the functional, and whose real carriers often hop as small polarons, while in our tests the electrons' masses of 12 semiconductors were 8% off HSE06's."}}, "run_times": {"this_property": ["r²SCAN single point with band energies, 5 runs (30 atoms, 32 k-points): from 13 s (bands at 21 k-points) to 5.7 min (bands at 320 k-points) on 16 vCPUs, summing to 12 min.", "BoltzTraP2, band interpolation and Boltzmann transport (30 atoms, 6 bands, 294 irreducible k-points): 4 s on 4 vCPUs (AMD EPYC).", "Together these used 3.3 vCPU-hours."]}}